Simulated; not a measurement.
{"formula": "Mg2TiO4", "space_group": "P4_122", "property": "Seebeck coefficient against doping and temperature", "of": {"carriers": "electrons"}, "method": {"name": "Boltzmann equation at a constant relaxation time, on r²SCAN's bands with spin–orbit coupling", "program": "The DFT code and BoltzTraP2 26.3.1", "known_error": "In our only tests with gaps over 1 eV in r²SCAN, on three oxides and TiCoSb, whose gaps reach 2.2 eV, it fell short of all 14 measured coefficients, typically by a third. Our checks add no k-points between the lines that a note describes, so a value can occasionally be off by several times what they show, above all where many bands cross near an edge, as in a supercell."}, "notes": ["Each mass is that of one parabolic band with as many electrons and the same conductivity or Seebeck coefficient.", "The values without an axis are for grains of all orientations side by side.", "While one sign of carrier conducts, the coefficient depends on how the relaxation time changes with energy, and not on its length. The second set of values has scattering in proportion to the density of states, which in doped crystals missed measurements by more, nearly always falling short, and sometimes had the wrong sign.", "Doping only moves the Fermi level in the static crystal's bands, which is crude at 10²¹ per cm³. Phonon drag and polarons are left out, and whether the crystal can be so doped or so heated isn't calculated.", "The remaining notes are on the crystal's structure and ground state.", "In a wide-gap oxide of Ti, V, Nb, Ta, Mo or W, the gap in r²SCAN is typically 0 to 15% below the measured edge of absorption, by our tests."], "caution": "Some of these results are doubtful; see the notes after them.", "values": {"net_doping_per_cm3": [1e+18, 1e+19, 1e+20, 1e+21], "seebeck_coefficient_microvolt_per_K": {"300 K": [-718, -520, -324, -147], "600 K": [-806, -608, -410, -217], "900 K": [-848, -650, -452, -255]}, "seebeck_coefficient_with_scattering_by_density_of_states_microvolt_per_K": {"300 K": [-656, -458, -262, -87], "600 K": [-749, -551, -353, -162], "900 K": [-802, -604, -406, -210]}, "seebeck_coefficient_by_axis_microvolt_per_K": {"a": {"300 K": [-720, -522, -326, -152], "600 K": [-818, -620, -422, -230], "900 K": [-860, -662, -464, -267]}, "c": {"300 K": [-717, -519, -323, -144], "600 K": [-799, -601, -403, -209], "900 K": [-841, -643, -445, -248]}}, "conductivity_over_relaxation_time_1e18_per_ohm_m_s": {"300 K": [0.0052, 0.052, 0.51, 4.5], "600 K": [0.0035, 0.035, 0.35, 3.2], "900 K": [0.0024, 0.024, 0.24, 2.2]}, "conductivity_over_relaxation_time_by_axis_1e18_per_ohm_m_s": {"a": {"300 K": [0.0026, 0.026, 0.26, 2.3], "600 K": [0.0019, 0.019, 0.19, 1.8], "900 K": [0.0014, 0.014, 0.14, 1.3]}, "c": {"300 K": [0.01, 0.1, 1.0, 8.9], "600 K": [0.0067, 0.067, 0.66, 6.1], "900 K": [0.0044, 0.044, 0.44, 4.1]}}, "fermi_level_above_the_conduction_band_bottom_eV": {"300 K": [-0.15, -0.09, -0.03, 0.04], "600 K": [-0.37, -0.25, -0.14, -0.01], "900 K": [-0.62, -0.44, -0.26, -0.08]}, "conductivity_mass_in_electron_masses": {"300 K": [5.4, 5.5, 5.5, 6.3], "600 K": [8.0, 8.0, 8.1, 8.8], "900 K": [12, 12, 12, 13]}, "seebeck_mass_in_electron_masses": {"300 K": [5.7, 5.7, 5.7, 5.9], "600 K": [5.6, 5.6, 5.6, 5.5], "900 K": [5.2, 5.2, 5.2, 5.1]}, "highest_power_factor_over_relaxation_time_1e10_W_per_m_K2_s": {"300 K": 9.6, "600 K": 15, "900 K": 15}, "doping_at_that_power_factor_per_cm3": {"300 K": 9e+20, "600 K": 1e+21, "900 K": 1e+21}, "seebeck_coefficient_at_that_power_factor_microvolt_per_K": {"300 K": -152, "600 K": -217, "900 K": -255}, "gap_of_these_bands_eV": 3.96}, "structure": {"cell": {"a": 5.978, "c": 8.396}, "sites": [["Mg", "4a", 0, 0.2485, 0], ["Mg", "4c", 0.2521, 0.2521, 0.375], ["Ti", "4b", 0.5, 0.2365, 0], ["O", "8d", 0.0266, 0.2627, 0.7523], ["O", "8d", 0.2607, 0.4831, 0.9834]], "relaxed_in": "r²SCAN", "starting_structure": "a calculated one from the Materials Cloud three-dimensional crystals database, as copied in the data set Massive Atomic Diversity"}, "ground_state": {"method": "r²SCAN", "program": "dft", "energy_above_hull_meV_per_atom": 5, "magnetic_order": "none"}, "notes_on_the_results": {"notes": ["The electrons are so heavy that they may hop rather than move in bands, which the calculation assumes.", "The bands have a gap of 3.96 eV, against a gap of 3.97 eV without spin–orbit coupling.", "Within 0.3 eV of their bottom, the conduction bands have minima at Γ (one valley), at Γ (one valley, 0.08 eV higher), at a point near k = (0, 0, 0.31) (2 valleys, with one spin, 0.13 eV higher), at Γ (one valley, with one spin, 0.20 eV higher) and further off at other points. Here k is in the reciprocal axes of the conventional cell. Valleys with a barrier of under 15 meV between them count as one. Where the coupling parts the spins, a valley that is named for a point may lie beside it. Where two bands cross, the interpolation can make the crossing look like a valley.", "The sums count the calculated bands' states within 1.2 eV of the band edges, with BoltzTraP2's limit on the Fermi function's argument (fd._FD_XMAX) set to 60. For the second set, our script finds the mean squared velocity at each energy in bins of 0.005 meV, on up to eight randomly shifted k-meshes.", "BoltzTraP2 interpolated the bands from 195 k-points that symmetry leaves distinct, and misses further points near the edges by about 1 meV. The crystal's lattice planes lie up to 8.4 Å apart, so each k-point near a band edge was put on a line of 12 across the zone, at right angles to those planes. As a check, the sums were repeated with lines of half as many, and with a Fourier series that is smoother from one line to the next, each time with other random shifts. That changes the given tables of Seebeck coefficients and conductivities by 3% or less, with a coefficient's size taken as at least 86 μV/K and at most 500.", "The highest power factor is sought among the dopings of 10¹⁷ to 10²¹ per cm³ that give the coefficient the carriers' own sign, and leave the Fermi level within 0.5 eV of the gap. At 600 and 900 K it is still rising at one of those limits."]}, "run_times": {"this_property": ["r²SCAN+SOC single point with band energies, 4 runs (28 atoms, 36 k-points): from 18 s (bands at 5 k-points) to 5.3 min (bands at 131 k-points) on 16 vCPUs, summing to 7.1 min.", "BoltzTraP2, band interpolation and Boltzmann transport, 3 runs (28 atoms, 60 bands): from 39 s (195 irreducible k-points) to 2.5 min (109 irreducible k-points) on 4 vCPUs (AMD EPYC), summing to 4.2 min.", "BoltzTraP2, band interpolation and search for valleys (28 atoms, 60 bands, 70 irreducible k-points): 4 s on 4 vCPUs (AMD EPYC).", "Together these used 2.2 vCPU-hours."]}}